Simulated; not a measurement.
{"step": "SiH3N(C(CH3)(NCH3))(CH3)* → SiH2N(C(CH3)(NCH3))(CH3)* + H*", "face": "NiSi(111)", "about": "Part of a network of reactions for the thermal atomic layer deposition of NiSi on itself. The slab was cut from the crystal at rev-vdW-DF2's lattice (a = 5.156, b = 3.364, c = 5.600 Å), and is 8.2 Å thick, with its lowest 57% of atoms held and Ni and Si outermost. In rev-vdW-DF2 it had the lowest surface energy, by only 1 to 3%, of 39 endings of 9 low-index faces that aren't polar, each in its smallest cell, at chemical potentials midway between those of the film's equilibria with its two neighbouring solids. In rev-vdW-DF2's tests of this slab with Cl, CO and an adatom, a finer k-mesh than the energies' moved an energy of adsorption by up to 0.01 eV (0.8%), a wider cell (where the site was the same) by 0.009 eV (0.7%), and more held layers by 0.03 eV (2.3%), where the percentages are of those energies' mean size.", "method": "Plane-wave PAW DFT in our DFT code. rev-vdW-DF2 made the structures and vibrations, from starts that learned potentials proposed, and r²SCAN+rVV10, optB88-vdW and RPBE are single points on those structures. optB88-vdW is close kin to rev-vdW-DF2, so their agreement shows little, and RPBE has no dispersion, so it binds large fragments too weakly. A star marks what is adsorbed. Each fragment is alone in its cell on a clean face, where a film that grows is crowded and rough. Energies are electronic, with no zero-point energy unless they say so. The slab is Ni42Si48, with its lowest 51 atoms held, in a cell of 1.16 nm² by 25 Å, with a dipole correction. Its k-mesh is 2×2 shifted for structures and 3×3 shifted for energies, which are extrapolated from a Gaussian smearing of 0.2 eV. Each energy had a search for lower electronic states. rev-vdW-DF2's also tested for a magnet, and the other methods have spin only where it found one. Wavenumbers are with the slab held still, so by the reduced mass the stretch of a bond to one of its atoms is too low, by up to about half where that atom is much the lighter. Reactants and products are each at their lowest found, and apart, from runs that aren't among those timed here. For a metal complex that any cycle doses, a whole silane, H2, O2, O3 and N2O, that is only among the forms in which it lands from the gas. Free molecules and solids were relaxed in rev-vdW-DF2 too, in cells and meshes of their own, and each method has one cutoff for them and the slab. Atoms count as bonded within 1.22 times the sum of their covalent radii plus 0.1 Å, and hollows of different stacking aren't told apart.", "search": "The learned potential PET-MAD began 18 scans and 40 guesses with the bonds half made, and refined the lowest, which it also tried at 24 other places. Another learned potential climbed from 32 copies of the lowest tops. DFT tried 2 of the lowest paths, and a lower one may exist. Moves between sites and conformers are taken to be faster than the step. One calculator jumped between all these structures, which is the likely cause of any warning on its trajectory's energy.", "known_errors": ["Against 15 barriers of small molecules on Ru, Rh, Ir and NiAl, derived from measurements (three are those of functionals that match molecular beams, one of them RPBE), the mean absolute error was 0.41 eV (46% of the mean size) in rev-vdW-DF2, 0.50 (55%) in r²SCAN+rVV10, 0.35 (39%) in optB88-vdW and 0.16 (18%) in RPBE. On average rev-vdW-DF2 put the 7 from the gas 0.56 eV (77%) too low, the 5 splittings on the surface 0.29 eV (31%) too low and the 3 recombinations 0.28 eV (22%) too high. In rev-vdW-DF2, 29 differences between them of over 0.2 eV (0.87 on average) were 58% off, and 86% had the right sign. So rev-vdW-DF2 missed our pass mark (0.2 eV and 25%, with differences under 50% off and 85% right in sign). RPBE met it. Trends between faces are barely tested. No measured case had a halogen, a precursor or a large ligand, or was on Mo or a silicide.", "A random 162 steps were searched again on PET-MAD alone, about three times as hard and from another seed. In rev-vdW-DF2 its top was over 0.1 eV lower (about 14% of a typical barrier) in 24, and that much higher in 11. Only 10 of the lower ones were converged saddles that lead to the products, and those were at most 0.5 eV lower.", "As a test of the program alone, VASP made r²SCAN+rVV10 single points on the same structures for 1099 steps of smaller fragments without spin. Its barriers differed from our DFT code's by a mean 0.004 eV (0.6% of their mean size), and by at most 0.03."], "outcome": "The top is a saddle that was converged on DFT's forces, with a negative curvature along its mode. DFT relaxations from its two sides gave the structures before and after it. Those could stop at 0.05 eV/Å, so either may be a shelf and no true minimum.", "top_above_the_reactants_eV": {"rev-vdW-DF2": 0.1, "r²SCAN+rVV10": 0.09, "optB88-vdW": 0.12, "RPBE": 0.09, "range": "0.03 eV, of values near zero (0.03 eV without RPBE)"}, "top_above_the_free_molecule_eV": {"rev-vdW-DF2": -2.27, "r²SCAN+rVV10": -2.64, "optB88-vdW": -2.17, "RPBE": -0.34, "range": "2.30 eV, 124% of their mean size (0.47 eV without RPBE)", "signs": "agree"}, "reaction_energy_eV": {"rev-vdW-DF2": -0.77, "r²SCAN+rVV10": -0.86, "optB88-vdW": -0.8, "RPBE": -0.82, "range": "0.09 eV, 11% of their mean size (0.09 eV without RPBE)", "signs": "agree"}, "rates": {"about": "By transition-state theory, at kT/h over the highest in free energy of the top and the two sides, with no tunnelling, diffusion or count of equivalent paths. Where two fragments meet, a constant is per site, and is to be multiplied by both coverages. The adsorbate's atoms vibrate harmonically on a rigid slab, with imaginary modes and those under 50 cm⁻¹ raised to that, which understates the entropy of what is loosely bound.", "°C": [200, 300, 400], "forward": {"rev-vdW-DF2_zero_point_change_to_the_top_eV": -0.07, "rev-vdW-DF2_prefactor_over_the_top_at_300_°C_per_s": "9.1e+12", "log10_rate_constant_per_s": {"rev-vdW-DF2": [12.6, 12.7, 12.8], "r²SCAN+rVV10": [12.7, 12.8, 12.9], "optB88-vdW": [12.3, 12.5, 12.6], "RPBE": [12.7, 12.8, 12.9], "range": [0.4, 0.3, 0.3], "range_without_RPBE": [0.4, 0.3, 0.3]}}, "backward": {"rev-vdW-DF2_zero_point_change_to_the_top_eV": -0.05, "rev-vdW-DF2_prefactor_over_the_top_at_300_°C_per_s": "1.0e+13", "log10_rate_constant_per_s": {"rev-vdW-DF2": [4.3, 5.8, 7.0], "r²SCAN+rVV10": [3.4, 5.1, 6.4], "optB88-vdW": [3.7, 5.4, 6.5], "RPBE": [3.8, 5.5, 6.6], "range": [0.9, 0.7, 0.6], "range_without_RPBE": [0.9, 0.7, 0.6]}}, "from_the_gas": {"about": "Of an ideal gas that is trapped at every collision, and then either leaves or takes this step, on 15 sites a nm².", "collisions_per_site_and_s_at_10_Pa": [7500.0, 6800.0, 6300.0], "log10_chance_per_collision": {"rev-vdW-DF2": [0.0, 0.0, 0.0], "r²SCAN+rVV10": [0.0, 0.0, 0.0], "optB88-vdW": [0.0, 0.0, 0.0], "RPBE": [-4.6, -5.2, -5.6], "range": [4.6, 5.2, 5.6], "range_without_RPBE": [0.0, 0.0, 0.0]}}}, "in_rev-vdW-DF2": {"apart": {"SiH3N(C(CH3)(NCH3))(CH3)*": "N to 1 Si (×2); C to 1 Si; Si to 1 Ni and 1 Si; H to 1 Ni", "SiH2N(C(CH3)(NCH3))(CH3)*": "N to 1 Si (×2); C to 1 Si; Si to 1 Ni and 1 Si", "H*": "H to 1 Si"}, "along_the_path": {"before": {"eV_against_the_top_on_the_structures_mesh": -0.1, "parting_Si16–H17_Å": 1.64, "bonded": "N to 1 Si (×2); C to 1 Si; Si to 1 Ni and 1 Si; H to 1 Ni"}, "top": {"eV_against_the_top_on_the_structures_mesh": 0.0, "parting_Si16–H17_Å": 2.15, "bonded": "N to 1 Si (×2); C to 1 Si; Si to 1 Ni and 1 Si; H to 1 Ni"}, "after": {"eV_against_the_top_on_the_structures_mesh": -0.11, "parting_Si16–H17_Å": 2.84, "bonded": "N to 1 Si (×2); C to 1 Si; Si to 1 Ni and 1 Si; H to 1 Ni and 1 Si"}}, "at_the_top": {"bonds_to_the_slab_Å": {"N5–Si(s)": [1.77], "C6–Si(s)": [2.01], "N11–Si(s)": [1.97], "Si16–Ni(s)": [2.25], "Si16–Si(s)": [2.7], "H17–Ni(s)": [1.51]}, "own_bonds_Å": {"C1–N5": 1.46, "N5–C6": 1.46, "C6–C7": 1.52, "C6–N11": 1.58, "N11–C12": 1.48, "N11–Si16": 1.88, "Si16–H18": 1.5, "Si16–H19": 1.5}, "bader_charge_e": -1.42, "bader_charges_e": {"C1": 0.34, "N5": -1.41, "C6": 0.02, "C7": 0.02, "N11": -1.48, "C12": 0.29, "Si16": 2.14}, "work_function_eV": {"clean": 4.92, "with_it": 3.95}, "d_band_centre_of_the_bonded_atoms_when_clean_eV": -2.02, "largest_move_of_a_slab_atom_Å": 0.31, "wavenumbers_cm-1": "484i 89 123 143 160 179 200 245 256 280 286 311 334 341 359 370 381 435 499 547 570 621 669 709 776 834 959 1006 1027 1047 1080 1083 1103 1131 1154 1195 1353 1389 1403 1416 1419 1433 1437 1448 1454 1810 2108 2115 2887 2926 2936 2961 2996 3002 3010 3015 3029", "structure_Å": "C1 0.00 0.00 2.62; H2 -0.05 -0.47 3.62; H3 -0.67 0.88 2.60; H4 1.03 0.37 2.47; N5 -0.30 -0.95 1.56; C6 -1.55 -1.71 1.56; C7 -2.46 -1.34 2.71; H8 -3.42 -1.87 2.63; H9 -2.69 -0.27 2.65; H10 -2.02 -1.56 3.70; N11 -1.17 -3.24 1.58; C12 -2.08 -4.12 2.34; H13 -1.79 -5.17 2.18; H14 -2.03 -3.90 3.42; H15 -3.12 -4.00 1.99; Si16 0.66 -3.43 1.97; H17 2.47 -2.87 0.95; H18 0.70 -4.83 2.50; H19 1.02 -2.56 3.14; Si(s) 0.56 -0.85 0.01; Si(s) -2.49 -1.49 -0.20; Si(s) -0.80 -3.79 -0.27; Ni(s) 1.45 -3.16 -0.12"}}, "doubts": ["Some of these results are doubtful; see the notes after them."], "notes_on_the_results": {"doubts": ["On PET-MAD the molecule broke as it landed in 56 of 112 tries, so it probably also has a faster way to split than this one."]}, "run_times": ["a search for a fragment's poses with the learned potential PET-MAD (109 atoms): 1,574 s on 16 vCPUs (AMD EPYC).", "a search for a step's saddles with the learned potential PET-MAD (109 atoms): 1,757 s on 16 vCPUs (Intel Xeon).", "rev-vdW-DF2 search for a saddle and its ends in our DFT code, with the learned potential PET-MAD choosing the steps, 2 runs (109 atoms): 171 to 448 s each on 16 vCPUs (AMD EPYC).", "rev-vdW-DF2 relaxation of a slab in our DFT code (90 atoms): 40 s on 16 vCPUs (AMD EPYC).", "rev-vdW-DF2 single point on a slab in our DFT code, with a search for lower electronic states, 3 runs (90 to 109 atoms): 27 to 345 s each on 16 vCPUs (AMD EPYC).", "r²SCAN+rVV10 single point on a slab in our DFT code, with a search for lower electronic states, 2 runs (90 to 109 atoms): 126 to 425 s each on 16 vCPUs (AMD EPYC, Intel Xeon).", "optB88-vdW single point on a slab in our DFT code, with a search for lower electronic states, 2 runs (90 to 109 atoms): 44 to 99 s each on 16 vCPUs (AMD EPYC, Intel Xeon).", "RPBE single point on a slab in our DFT code, with a search for lower electronic states, 2 runs (90 to 109 atoms): 29 to 137 s each on 16 vCPUs (AMD EPYC, Intel Xeon).", "searches for saddles and their ends with a learned potential, and not DFT (109 atoms): 22 s on one shared H100.", "rev-vdW-DF2 force constants of an adsorbate by finite differences in our DFT code, 4 runs (109 atoms): 324 to 624 s each on 16 vCPUs (AMD EPYC, Intel Xeon)."]}